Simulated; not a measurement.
{"formula": "Ru3Be17", "space_group": "Im-3", "property": "electric field gradients and quadrupole couplings", "method": {"name": "r²SCAN", "program": "dft", "known_error": "In our tests on 74 crystals, 83 quadrupole couplings of various elements lay typically 10% from the measured ones, and within 25% four times in five, though small ones can be far off."}, "notes": ["The gradients are for atoms at rest. Vzz is the tensor's principal value of largest size. A coupling is the size of eQVzz/h, for the isotope's tabulated quadrupole moment Q (Stone, IAEA, INDC(NDS)-0833, 2021). A site's number counts its element's sites in the structure's order."], "caution": "Some of these results are doubtful; see the notes after them.", "structure": {"cell": {"a": 11.293}, "sites": [["Ru", "24g", 0, 0.1882, 0.3013], ["Be", "12d", 0.4024, 0, 0], ["Be", "12e", 0.1949, 0, 0.5], ["Be", "16f", 0.1654, 0.1654, 0.1654], ["Be", "24g", 0, 0.2316, 0.0938], ["Be", "24g", 0, 0.4046, 0.3491], ["Be", "48h", 0.1138, 0.3418, 0.2012]], "relaxed_in": "r²SCAN", "starting_structure": "a calculated one from the Materials Project"}, "values": {"sites": {"Ru": {"Vzz_1e21_V_per_m2": -6.59, "asymmetry": 0.87, "isotope": "101Ru", "quadrupole_coupling_size_MHz": 73.3, "highest_NQR_line_MHz": 19.8}, "Be1": {"Vzz_1e21_V_per_m2": 0.36, "asymmetry": 0.72, "Vzz_axis": "along ⟨100⟩", "isotope": "9Be", "quadrupole_coupling_size_MHz": 0.463, "highest_NQR_line_MHz": 0.251}, "Be2": {"Vzz_1e21_V_per_m2": 0.25, "asymmetry": 0.44, "Vzz_axis": "along ⟨100⟩", "isotope": "9Be", "quadrupole_coupling_size_MHz": 0.32, "highest_NQR_line_MHz": 0.165}, "Be3": {"Vzz_1e21_V_per_m2": 0.71, "asymmetry": 0.0, "Vzz_axis": "along ⟨111⟩", "isotope": "9Be", "quadrupole_coupling_size_MHz": 0.906, "highest_NQR_line_MHz": 0.453}, "Be4": {"Vzz_1e21_V_per_m2": 0.77, "asymmetry": 0.19, "Vzz_axis": "at 73° to its shortest bond (to Be)", "isotope": "9Be", "quadrupole_coupling_size_MHz": 0.983, "highest_NQR_line_MHz": 0.495}, "Be5": {"Vzz_1e21_V_per_m2": 0.18, "asymmetry": 0.54, "Vzz_axis": "at 47° to its shortest bond (to Be)", "isotope": "9Be", "quadrupole_coupling_size_MHz": 0.225, "highest_NQR_line_MHz": 0.118}, "Be6": {"Vzz_1e21_V_per_m2": 0.45, "asymmetry": 0.24, "Vzz_axis": "at 54° to its shortest bond (to Be)", "isotope": "9Be", "quadrupole_coupling_size_MHz": 0.58, "highest_NQR_line_MHz": 0.293}}}, "ground_state": {"method": "r²SCAN", "program": "dft", "energy_above_hull_meV_per_atom": 0, "magnetic_order": "none"}, "notes_on_the_results": {"notes": ["At Ru, a coarser mesh of k-points may change the gradient by up to a quarter, or by 0.04 × 10²¹ V/m² where it is small.", "Where the asymmetry is near 1, Vzz's sign and axis say little."]}, "run_times": {"this_property": ["r²SCAN single point with electric field gradients, 2 runs (80 atoms): 12 s (5×5×5 k-mesh) and 21 s (6×6×6 k-mesh) on 16 vCPUs (AMD EPYC)."]}}